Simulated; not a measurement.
{"title": "A matched pair for the selective deposition of Ru: RuCp₂, with aniline as the inhibitor, on Cu(111) and on SiOCH", "precursor": "RuCp₂ [bis(cyclopentadienyl)ruthenium]", "inhibitor": "aniline", "co-reactant": "H₂ [hydrogen]", "series": ["Selective deposition: each precursor, after aniline, on two surfaces. The first is bare Cu(111), and the second is methylated amorphous SiO₂ (a model of SiOCH), with 2.8 Si–CH₃ and 1.4 OH per nm²", "Selective deposition: RuCp₂ [bis(cyclopentadienyl)ruthenium], after each inhibitor, on two surfaces. The first is bare Cu(111), and the second is methylated amorphous SiO₂ (a model of SiOCH), with 2.8 Si–CH₃ and 1.4 OH per nm²"], "method": "Plane-wave PAW DFT, on periodic slabs. Learned potentials quenched any glass and proposed the poses and paths, and r²SCAN+rVV10 refined the lowest, so it gives the structures, bond lengths and charges. The other functionals' energies are single points on those structures, with hybrids only where the slab has a gap. A lower pose or path may exist, and only a few sorts of first reaction were searched. On a layer those were up to three sorts at what is left of the surface, and one attack on the inhibitor.", "known_errors": "Such calculations failed our test of whether they predict a measured selectivity. A kinetic rule, which we fixed beforehand, turned their energies into a call of growth on one surface, on the other, or with no selectivity. It was right for 22 of 50 published cases (44%), where always saying “no selectivity” is right for 25. Of the 25 selective cases it got 6 and had 3 backwards, and it called 9 of the other 25 selective. Where all the functionals agreed it was right for 19 of 38. On 24 further cases it got 11, as does that same guess. This tests the slabs, the energies and that rule together, and says nothing of any one energy's accuracy. The simpler comparisons of rates that are given here weren't tested themselves, and neither they nor the methods' agreement should be read as a forecast of whether or where a film grows. Each surface is one small, ideal patch, which is taken to stay as it is. A rate is that of the most reactive site that was found, however scarce, so a face with few such sites can seem as reactive as one with many. Steps, grain boundaries, dirt, later reactions, the precursor's decomposition in the gas and the growth of nuclei are left out, so a ratio of first steps' rates isn't a film's selectivity. This method's transition states missed our check against measurements: r²SCAN+rVV10 put 18 of 19, mostly of small molecules on silicon and metals, lower against the gas than experiments do, and was off by 0.38 eV on average (76% of their mean size, or 3.7 decades in a rate at 250 °C), and rev-vdW-DF2 by 0.30 eV (59%). A second check judged r²SCAN+rVV10's mean errors by pass marks that we fixed beforehand. Its measurements are mostly of small molecules, and its desorptions mostly of weakly bound ones, near 200 K. The 55 free-energy barriers to desorption from metals were 22% off, mostly too high, which passes, but is no better than guessing one value for all (rev-vdW-DF2 was 30% off, mostly too low, and misses). Without Au and Ag r²SCAN+rVV10's error is 32%, which would miss. The 31 on bare oxides and graphite were 18% off, which passes (rev-vdW-DF2 was 29% off, and misses). The 20 prefactors of desorption were 1.5 decades off, mostly too high, which only just passes, but is no better than guessing one value for all. The 16 free-energy barriers to a first reaction on metals were 26% off, mostly too low, which misses (rev-vdW-DF2 was 26% off, mostly too low, and misses). The 14 free-energy barriers to a layer's decomposition on metals were 51% off, mostly too high, which misses, and is no better than guessing one value for all (rev-vdW-DF2 was 50% off, and misses). The worst was four times too high, in a perfect layer that left its fragments no free site, and 3 more layers gave no value. The 10 chances that a precursor reacts at a collision were 4.2 decades off, too high in 8, which misses, and is no better than guessing one value for all (rev-vdW-DF2 was 4.0 decades off, too high in 8, and misses). About half of those references are our estimates from the dose that saturates a face, whereas the calculation is for its best site. The 12 chances that H₂ or CH₄ reacts at a collision with a metal were 1.6 decades off, too high in 12, which passes (rev-vdW-DF2 was 1.0 decades off, too high in 10, and passes). The 43 full layers' densities were 27% off, which misses. On metals the outcome was right for 42 of 43 molecules that react on heating, and 18 of 27 that leave whole, which misses. Another 5 of its slowest cases hadn't ended. No rate was checked for a precursor of Mo, Ru or Hf, on a native oxide, or for any precursor on a layer. The SiOCH slab may not be in its lowest form. ", "definitions": "Energies are electronic ones, in eV, with no zero-point term. A binding energy, a top and a reaction energy count from the surface and the molecule apart, and are negative where they lie lower. A reaction's top is its highest saddle, or what stands in for one, and its products may lie higher still. Its barrier is that top above the whole molecule's bound state, as it's given. No barrier was searched between that state and the gas or a path's start, so the desorption barrier is taken as the binding's size. A reaction's values are those of the site where its path was followed, and its product may lie lower at another. A table of the fastest reaction's rates takes each method's own fastest at each temperature. But on a layer each reaction's way in from the gas was followed too, and gives the top where it's the harder step. A layer's loss counts from the intact layer, with any co-reactant apart. It's that of one of the better-held molecules, so a weaker one may go sooner, and the last ones later. A method that has no value for it is given r²SCAN+rVV10's in the fates. Those and the uptakes are a freshly dosed layer's, before any co-reactant. A star marks what is bound to the surface, and ·H a molecule or ligand that has taken up a hydrogen.", "rates": {"about": "Rates are by transition-state theory, from each named method's energies on r²SCAN+rVV10's structures, with a value for each temperature. The spread is the range of the methods' logarithms. rev-vdW-DF2 and optB88-vdW are close kin, so their agreement shows little. Gases are ideal, with their translation, rigid rotation, symmetry number and spin. Calculated vibrations are r²SCAN+rVV10's harmonic ones, of the whole molecule and of the surface's light atoms that it engages. A small imaginary one counts as real, and any under 50 cm⁻¹ is raised to that. Estimated vibrations come from a rule of ours, which turns a gas's rigid motions into soft vibrations and is fitted to calculated ones, so their prefactors are only typical ones. On 919 calculated states, most of them outside that fit, it misses the free energy's thermal part by 12% on average (about 13-fold in a rate at 280 °C), and by far more with bulky ligands, so it's shifted to match a like calculated state where there is one. For a bulky precursor that is bonded or reacting on an insulator's layer, that shift instead comes from fits of ours to how tightly its structure is held, made on about 4,000 calculated states. With each face left out in turn, they miss those states' thermal part by 5% on average (about threefold in a rate at 250 °C). They're less sure in the most crowded states, and at a top that is no saddle. On a conductor's layer the same fits are used, and are less sure, since they were made on insulators. They're corrected there by half of their mean miss on the clean face, for that precursor or else for others. Every site is taken to cover 0.2 nm², to match the calculated one, to ignore its neighbours and to trap each molecule that strikes it while it's empty. Desorption follows from that by detailed balance. “At once” marks a constant over kT/h, about 10¹³ s⁻¹, where this theory fails and no spread is given. A reaction's rate is how fast an unreacted site is converted for good, if that were its only reaction. A product can fall back until its by-product leaves, or until a further step uses it up, which is assumed to take a second. Only the time that a site spends unreacted is counted, so a rate can exceed that step's. A layer's group that leaves as a molecule counts as lost only once it's in the gas. An H atom that splits off an arriving molecule on a metal is assumed not to return. The rate includes the wait for a molecule, so it can't exceed the collisions, and methods that all reach that limit may still differ on the barrier. Tunnelling, other conformers and a weakly bound molecule's free gliding are left out, so the spread isn't the whole error. These are single steps on an ideal face, and not rates of growth.", "celsius": [150, 250, 350], "pressures_Pa": {"precursor": 10, "inhibitor": 100, "co-reactant": 100}}, "surfaces": {"Cu(111)": {"is": "bare Cu(111)", "work_function_eV": {"r²SCAN+rVV10": 4.93}}, "SiOCH": {"is": "methylated amorphous SiO₂ (a model of SiOCH), with 2.8 Si–CH₃ and 1.4 OH per nm²", "note": "This is one patch of 1.5 nm² of one glass, whose sites differ from each other and from other patches'. It has strained small rings, and hollows about 5 Å deep. Its methyls are all on top, where a real low-k film also has them inside, and often pores.", "slab's_band_edges_from_the_vacuum_eV": {"r²SCAN+rVV10": {"highest_filled": -7.73, "lowest_empty": -1.43}, "HSE06-D3(BJ)": {"highest_filled": -8.57, "lowest_empty": -1.24}}}}, "precursor_on_the_clean_surfaces": {"Cu(111)": {"cell": "0.88 nm², 64 atoms before the gas, 4×4 k-points and 510 eV", "whole_molecule": {"shortest_distances_Å": {"its C to the face's Cu": 2.85}, "bader_charge_of_the_bound_molecule_e": 0.02, "binding_energy_eV": {"r²SCAN+rVV10": -0.81, "rev-vdW-DF2": -0.57, "optB88-vdW": -0.68, "spread": "0.24 eV (30%)"}, "vibrations": "calculated", "desorption": {"log10_prefactor_per_second_at_250_C": 15.9, "log10_rate_constant_per_second": {"r²SCAN+rVV10": [7.4, 9.0, 10.1], "rev-vdW-DF2": [10.3, 11.4, 12.1], "optB88-vdW": [8.9, 10.2, 11.1], "spread": [2.9, 2.4, 2.0]}}}, "fastest_reaction_by_r²SCAN+rVV10_at_250_C": {"equation": "RuCp₂ → C₁₀H₉Ru* + H*, by C–H scission", "doubts": ["Some of these results are doubtful; see the notes after them."], "sort": "scission of one of its C–H bonds", "lengths_at_its_top_Å": {"C–H, parting": 1.71}, "bader_charge_of_the_gas's_atoms_at_its_end_e": -0.64, "reaction_energy_eV": {"r²SCAN+rVV10": -0.73, "rev-vdW-DF2": -0.23, "optB88-vdW": -0.27, "spread": "0.50 eV (68%)"}, "vibrations": "calculated", "log10_prefactor_per_second_at_250_C": 12.3, "notes_on_the_results": {"doubts": ["By r²SCAN+rVV10 at 250 °C its H could return within a second, so its rate holds only if that H is carried off.", "Its reaction energy is that of a lower form of the product, to which no way was calculated."]}}, "other_reactions": [{"equation": "RuCp₂ → Ru(C₅H₅)* + C₅H₅*", "doubts": ["Some of these results are doubtful; see the notes after them."], "r²SCAN+rVV10": {"reaction_energy_eV": -0.65}, "notes_on_the_results": {"doubts": ["Its saddle is very loose, or another motion's."]}}]}}, "inhibitor_on_the_clean_surfaces": {"Cu(111)": {"cell": "0.88 nm², 64 atoms before the gas, 4×4 k-points and 510 eV", "whole_molecule": {"shortest_distances_Å": {"its N to the face's Cu": 2.21}, "bader_charge_of_the_bound_molecule_e": 0.06, "binding_energy_eV": {"r²SCAN+rVV10": -1.18, "rev-vdW-DF2": -0.86, "optB88-vdW": -0.96, "spread": "0.32 eV (27%)"}, "vibrations": "calculated", "desorption": {"log10_prefactor_per_second_at_250_C": 17.2, "log10_rate_constant_per_second": {"r²SCAN+rVV10": [4.3, 6.8, 8.4], "rev-vdW-DF2": [8.1, 9.8, 11.0], "optB88-vdW": [6.9, 8.9, 10.2], "spread": [3.8, 3.0, 2.6]}}}, "fastest_reaction_by_r²SCAN+rVV10_at_250_C": {"equation": "aniline → NHPh* + H*, by N–H scission", "doubts": ["Some of these results are doubtful; see the notes after them."], "sort": "scission of its N–H bond", "lengths_at_its_top_Å": {"N–H, parting": 1.62}, "bader_charge_of_the_gas's_atoms_at_its_end_e": -0.78, "vibrations": "calculated", "log10_prefactor_per_second_at_250_C": 12.5, "notes_on_the_results": {"doubts": ["By r²SCAN+rVV10 at 250 °C its H could return within a second, so its rate holds only if that H is carried off.", "Its reaction energy is that of a lower form of the product, to which no way was calculated."]}}, "other_reactions": [{"equation": "aniline → C₆H₆N* + H*, by C–H scission"}]}, "SiOCH": {"whole_molecule": {"shortest_distances_Å": {"its N to the face's H": 1.87, "its H to the face's O": 2.24}, "bader_charge_of_the_bound_molecule_e": 0.06, "binding_energy_eV": {"r²SCAN+rVV10": -0.93, "rev-vdW-DF2": -0.91, "optB88-vdW": -1.13, "HSE06-D3(BJ)": -1.05, "ωB97M-V": -0.98, "spread": "0.22 eV (24%)"}, "vibrations": "calculated", "desorption": {"log10_prefactor_per_second_at_250_C": 17.6, "log10_rate_constant_per_second": {"r²SCAN+rVV10": [7.8, 9.7, 10.9], "rev-vdW-DF2": [8.1, 9.9, 11.1], "optB88-vdW": [5.4, 7.8, 9.3], "HSE06-D3(BJ)": [6.3, 8.5, 9.9], "ωB97M-V": [7.2, 9.2, 10.5], "spread": [2.7, 2.1, 1.8]}}}, "fastest_reaction_by_r²SCAN+rVV10_at_250_C": {"equation": "aniline → NHPh* + H*, by N–H scission, opening one of the face's Si–O bonds", "doubts": ["Some of these results are doubtful; see the notes after them."], "sort": "scission of its N–H bond", "lengths_at_its_top_Å": {"N–H, parting": 1.48, "O–Si, parting": 1.95, "H–O, forming": 1.08, "N–Si, forming": 1.84}, "bader_charge_of_the_gas's_atoms_at_its_end_e": -0.11, "vibrations": "calculated", "log10_prefactor_per_second_at_250_C": 12.2, "notes_on_the_results": {"doubts": ["By r²SCAN+rVV10 at 250 °C its product mostly falls back, so its rate rests on the assumed further step, and would be higher if that is quicker."]}}, "other_reactions": [{"equation": "OH* + aniline → NHPh* + H₂O", "r²SCAN+rVV10": {"reaction_energy_with_the_by_product_in_the_gas_eV": 0.24}}]}}, "inhibitor_layers": {"Cu(111)": {"form": "a layer of C₆H₆N from aniline, held by N–Cu bonds (aniline → C₆H₆N* + ½ H₂)", "height_Å": 6.4, "bonds_to_the_face": {"N–Cu": {"for_each_molecule": 2.0, "mean_Å": 2.04}}, "share_of_the_face_hidden_from_above": 1.0, "widest_opening_from_above_Å": 0.1, "widest_opening_with_one_missing_Å": 1.8, "energy_of_adding_the_first_eV": {"r²SCAN+rVV10": -0.46, "rev-vdW-DF2": -0.1, "optB88-vdW": -0.18, "spread": "0.36 eV (78%)"}, "notes_on_the_results": {"doubts": ["At 200 °C, with the inhibitor at 100 Pa and what it gives off at 0.1 Pa, this layer's free energy is about 1.2 eV a cell above that of the clean face, by r²SCAN+rVV10 and a lone molecule's thermal terms. So it would fill only with more of the inhibitor, or less of that gas."]}}, "SiOCH": {"form": "a layer of C₆H₆N and H from aniline, held by N–Si bonds, in which each molecule has opened one of the face's own bonds (aniline → C₆H₆N* + H*)", "doubts": ["Some of these results are doubtful; see the notes after them."], "height_Å": 5.3, "bonds_to_the_face": {"N–Si": {"for_each_molecule": 1.0, "mean_Å": 1.73}}, "hydrogen_bonds": {"the face's O–H to its N": {"for_each_molecule": 0.2, "mean_Å": 1.81}}, "share_of_the_face_hidden_from_above": 0.88, "widest_opening_from_above_Å": 2.2, "widest_opening_with_one_missing_Å": 3.1, "face's_protons_left_in_the_cell": {"O–H": 8}, "energy_of_adding_the_first_eV": {"r²SCAN+rVV10": -0.95, "rev-vdW-DF2": -0.88, "optB88-vdW": -1.04, "HSE06-D3(BJ)": -1.04, "ωB97M-V": -0.98, "spread": "0.16 eV (17%)"}, "notes_on_the_results": {"doubts": ["By r²SCAN+rVV10 this form wouldn't be taken up in 100 s at 100 Pa and then stay for a second, between 100 and 300 °C, so the layer may not form.", "Its first molecule's energy is -0.95 eV in r²SCAN+rVV10, where the separate calculation of its reactions on the clean face gave -0.54, at another site or in another pose or cell.", "The layer with a hole lies 0.5 eV above the best packing of as many molecules, and one of its face's atoms is 3.3 Å from its place on the clean face. So the hole may be more reactive than a site that was never filled."]}}}, "precursor_on_a_full_layer": {"Cu(111)": {"note": "These take the layer as given, though r²SCAN+rVV10 doesn't show it to stay at 350 °C.", "not_searched": ["The clean face's reaction RuCp₂ → Ru(C₅H₅)* + C₅H₅* wasn't searched here."], "whole_molecule": {"shortest_distances_Å": {"its H to an inhibitor's H": 2.12}, "height_of_its_Ru_above_the_undisturbed_layer's_highest_heavy_atom_Å": 3.8, "bader_charge_of_the_bound_molecule_e": 0.0, "binding_energy_eV": {"r²SCAN+rVV10": -0.46, "rev-vdW-DF2": -0.4, "optB88-vdW": -0.57, "spread": "0.17 eV (37%)"}, "vibrations": "estimated", "desorption": {"log10_prefactor_per_second_at_250_C": 16.3, "log10_rate_constant_per_second": {"r²SCAN+rVV10": [12.2, 13.0, "at once"], "rev-vdW-DF2": [12.9, "at once", "at once"], "optB88-vdW": [10.8, 11.9, 12.6], "spread": [2.1, null, null]}}}}, "SiOCH": "It wasn't calculated, since this layer isn't shown to stay at any of these temperatures, by any of the methods."}, "precursor_on_a_layer_with_one_molecule_missing": {"Cu(111)": {"note": "These take the layer as given, though r²SCAN+rVV10 doesn't show it to stay at 350 °C.", "not_searched": ["The clean face's reaction RuCp₂ → Ru(C₅H₅)* + C₅H₅* wasn't searched here."], "whole_molecule": {"shortest_distances_Å": {"its H to an inhibitor's H": 2.19}, "height_of_its_Ru_above_the_undisturbed_layer's_highest_heavy_atom_Å": 3.1, "bader_charge_of_the_bound_molecule_e": 0.01, "binding_energy_eV": {"r²SCAN+rVV10": -0.6, "rev-vdW-DF2": -0.54, "optB88-vdW": -0.74, "spread": "0.20 eV (33%)"}, "vibrations": "estimated", "desorption": {"log10_prefactor_per_second_at_250_C": 16.3, "log10_rate_constant_per_second": {"r²SCAN+rVV10": [10.4, 11.6, 12.3], "rev-vdW-DF2": [11.2, 12.2, 12.9], "optB88-vdW": [8.8, 10.2, 11.2], "spread": [2.4, 2.0, 1.7]}}}, "fastest_reaction_by_r²SCAN+rVV10_at_250_C": {"equation": "RuCp₂ → C₁₀H₉Ru* + H*, by C–H scission", "doubts": ["Its way in between the inhibitors wasn't followed all the way from the gas, and may have a higher point.", "Some of these results are doubtful; see the notes after them."], "sort": "scission of one of its C–H bonds", "lengths_at_its_top_Å": {"C–H, parting": 1.99}, "reaction_energy_eV": {"r²SCAN+rVV10": 1.98, "rev-vdW-DF2": 2.33, "optB88-vdW": 2.08, "spread": "0.35 eV (18%)"}, "vibrations": "estimated", "log10_prefactor_per_second_at_250_C": 10.3, "notes_on_the_results": {"doubts": ["By r²SCAN+rVV10 at 250 °C its H could return within a second, so its rate holds only if that H is carried off."]}}}, "SiOCH": "It wasn't calculated, since this layer isn't shown to stay at any of these temperatures, by any of the methods."}, "comparison": {"about": "These are calculated steps on ideal slabs, and no forecast of whether or where a film grows, even where the methods agree. A rule that we built on such steps called 22 of 50 published cases of selective deposition rightly (44%), where always saying “no selectivity” gets 25. What follows comes from the same states as the rates above. The precursor's uptake is how often an empty site gains it for at least a second. Where the bound molecule stays that long, every collision is assumed to count, less any that a calculated saddle before that state turns back. Otherwise it's the collisions times the chance of its likeliest reaction that leaves its central atom there. It has a range where a product can fall back or carry that atom off, or where the whole molecule, if it ignored its neighbours, would fill most sites but leaves within a second, as the further step that uses that state up takes a second or no time. Where r²SCAN+rVV10 has a by-product leave within that second, its calculated exit is the further step, and gives no range. By our own criterion the inhibitor stays where a lone molecule takes the layer's form within 100 s at 100 Pa, and then can't return to the gas within a second. A form that loses an H to a metal, or an acidic one to a bare metallic nitride's N or a metal's adsorbed O (whose hop to the metal is assumed), stays instead unless it's over 0.2 eV uphill in free energy, with that H adsorbed or gone as H₂ at 0.1 Pa, and always where we lack the H's energy. The layer is then taken to be complete, unless heat removes one of its molecules, or takes one over the top of a scission on a metal (other than a β hydrogen's), within a second, which may only thin it, and the precursor then has no rate. Nor has it where a form that wouldn't last crosses such a top, or loses one of two fragments other than H, sooner than it returns to the gas. Otherwise, where no form stays the surface is taken to be clean, though a few molecules may still break there, and where only another form does, whose layer wasn't calculated, the precursor has no rate. A layer is full by our own cut-off on what a further molecule gains, and a missing molecule's site is as it was before the inhibitor came. Further bonds, cross-links and reactions of a molecule's leftover ligands are left out, and only a few sorts of loss were searched. A form that has given off a by-product is assumed not to return, though on a hydroxylated oxide it might, by taking a neighbouring OH's proton.", "the_inhibitor's_fate": {"Cu(111)": {"note": "These leave out its decomposition, which has no calculated rate.", "r²SCAN+rVV10": ["stays but may not fill its layer", "stays only if its by-product can't return", "doesn't stay"], "rev-vdW-DF2": ["doesn't stay", "doesn't stay", "doesn't stay"], "optB88-vdW": ["doesn't stay", "doesn't stay", "doesn't stay"]}, "SiOCH": {"r²SCAN+rVV10": ["doesn't stay by the paths that were found", "doesn't stay by the paths that were found", "doesn't stay"], "rev-vdW-DF2": ["doesn't stay by the paths that were found", "doesn't stay by the paths that were found", "doesn't stay"], "optB88-vdW": ["doesn't stay by the paths that were found", "doesn't stay by the paths that were found", "doesn't stay"], "HSE06-D3(BJ)": ["doesn't stay by the paths that were found", "doesn't stay by the paths that were found", "doesn't stay"], "ωB97M-V": ["doesn't stay by the paths that were found", "doesn't stay by the paths that were found", "doesn't stay"]}}, "log10_of_the_precursor's_uptake_on_Cu(111)_over_that_on_SiOCH": {"without the inhibitor": {"r²SCAN+rVV10": [18.2, 14.0, 11.1], "rev-vdW-DF2": [14.1, 10.6, 8.5], "optB88-vdW": [11.2, 8.3, 6.5], "spread": [7.0, 5.7, 4.6]}}, "at_250_C": {"the inhibitor": "By r²SCAN+rVV10, on Cu(111) the inhibitor stays only if its by-product can't return, and on SiOCH it doesn't stay by the paths that were found. On Cu(111) the layer's form lasts only if the H that it loses is carried off. On Cu(111) the full layer's free energy is about 1.7 eV a cell above that of the clean face, with its by-product at 0.1 Pa, so it may not fill. On Cu(111) no rate is given for the layer's loss by heat or H₂. By rev-vdW-DF2 and optB88-vdW, on Cu(111) it doesn't stay.", "without the inhibitor": "By r²SCAN+rVV10, on Cu(111) the precursor is taken up by reacting (RuCp₂ → C₁₀H₉Ru* + H*, by C–H scission), at about 10^-1 s⁻¹. On Cu(111) that holds only if the H that it loses doesn't return, which is unlikely unless it reacts further, as the step is uphill in free energy even with that H gone as H₂. On SiOCH the precursor is taken up by reacting (O–H* + RuCp₂ → O–Ru(C₅H₅)* + CpH), at under 10^-10 s⁻¹. On SiOCH that reaction may have an easier way than the one that is given, so the rate may be too low. Its calculated uptake is at least tenfold faster on Cu(111) by all 3 methods."}}, "run_times": {"about": "Measured hours of all the calculations that this pair draws on, most of which other records share. A card is a GPU.", "programs": ["dft", "dft", "PET-MAD-S 1.6.0", "dft-python", "simple-dftd3 1.7"], "r²SCAN+rVV10": {"core_hours": 1106.38}, "rev-vdW-DF2": {"core_hours": 215.89}, "optB88-vdW": {"core_hours": 179.63}, "HSE06-D3(BJ)": {"core_hours": 0.19, "card_hours": 0.11}, "ωB97M-V": {"core_hours": 0.58, "card_hours": 0.22}, "searches, and other runs": {"core_hours": 580.41, "card_hours": 0.23}}}